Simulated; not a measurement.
{"material": "Pb(001) on ZrC(110) (rock salt structure)", "family": "metal films on conducting carbides and nitrides", "design": {"metal": "Pb(001)", "substrate": "ZrC(110)"}, "interface": "Pb(001) on ZrC(110) (rock salt structure)", "metal_structure": "fcc", "model": "A clean film on a clean face, at 0 K. It is strained to a common cell with at least six of its atoms to a layer, and never to a smaller one or a multiple of that, even where the two lattices match, so it usually meets the face at many different sites. The work of adhesion is the work to part them, or twice the metal's surface energy if that is less. The contact angle follows from it by the Young–Dupré equation.", "method": "r²SCAN+rVV10 with PAW at 450 eV, in the DFT code. The learned potential PET-MAD searched for the face's reconstruction and the film's placing, and DFT relaxed the lowest that it found, with the ceramic's lower half held and the film's outer layers rigid. There is no dipole correction. The ceramic's surface energy is that of the lowest reconstruction that PET-MAD found in short searches of the face's smallest cell and of larger ones, by r²SCAN+rVV10, with its own PAW datasets and a smooth cutoff centred on 390 eV. It was relaxed on the slab's top, and the underside's share was taken off, so that the value is for a slab with it on both faces. A longer search might lower it. Each material's crystal, the ceramic's surface energy, the metal's and an insulator's band edges were calculated once beforehand, and aren't among this design's timed runs. The crystals and edges are from the DFT code, and a surface energy whose method isn't given above is from the DFT code.", "check_against_measurements": {"summary": "The work of adhesion was compared with published wetting, mostly read at second hand (Samsonov 1980, Xiao 1996, Nicholas 1998, Frage 2002, and others). Nearly all is of liquid drops, whose works were divided by 0.78, the median ratio of the liquids' measured tensions to the calculated surface energies. Only six pairs on these crystals were scored, too few for a verdict. Changes between Ag, Cu, Co and Ni on TiN were 0.89 J/m² off, against 1.68 for predicting none. The one change of substrate was 2.7 J/m² off, against a single doubtful angle for Co on ZrN, so the least change is supported only for a change of metal. On TiN and TiC, Ag, Cu, Co and Sn came out 0.5 to 1.2 J/m² too high. Pairs that reacted in the laboratory or were disputed were left out, though some are allowed here, such as Co on TiC. The angle was not scored, and the height is unchecked. Those six are all on the rock salt structure. Two that were found later, Cu on Mo₂C and Ag on Ti₂SnC, were missed by 0.1 and 0.2 J/m². The second was calculated to wet fully, so its value is just twice silver's surface energy. The other structures are unchecked, as are films of Sb, Bi and compounds.", "properties": {"work of adhesion": {"bar": "missed, with an error in a change of 1.30 J/m² where at most 0.45 was allowed, on 4 independent changes where 8 were needed", "least_change_taken_as_resolved": "1.5 J/m²"}}}, "caution": "Some of these results are doubtful; see the notes after them.", "work_of_adhesion_J_per_m2": null, "work_to_part_J_per_m2": null, "work_to_part_before_sides_relax_J_per_m2": null, "work_to_part_by_PET_MAD_J_per_m2": null, "given_back_as_sides_relax_J_per_m2": null, "contact_angle_degrees": null, "metal_surface_energy_J_per_m2": 0.47, "ceramic_surface_energy_mean_of_both_faces_J_per_m2": 3.29, "first_layer_above_highest_ceramic_atom_angstrom": 2.04, "first_layer_to_nearest_ceramic_atom": {"Pb–Zr": {"least_angstrom": 3.06, "mean_angstrom": 3.23, "film_atoms": 6, "film_atoms_near_the_least": 6, "near_means_within_angstrom": 0.35}, "Pb–C": {"least_angstrom": 2.35, "mean_angstrom": 2.78, "film_atoms": 6, "film_atoms_near_the_least": 4, "near_means_within_angstrom": 0.35}}, "in_the_top_angstrom_of_a_cell_of_the_bare_face": "1 C and 1 Zr, for the reconstruction under the film", "area_angstrom2": 78.2, "film_principal_strains": [0.0614, 0.0007], "angle_as_laid_between_film_shortest_in_plane_bond_and_face_shortest_repeat_degrees": 25.2, "k_mesh": [3, 3, 1], "structure_relaxed_by_PET_MAD": {"cell_angstrom": [[-6.651, 4.703, 0.0], [-3.326, -9.406, 0.0], [0.0, 0.0, 27.378]], "elements": ["Zr", "Zr", "Zr", "Zr", "Zr", "C", "C", "C", "C", "C", "Zr", "Zr", "Zr", "Zr", "Zr", "C", "C", "C", "C", "C", "Zr", "Zr", "Zr", "Zr", "Zr", "C", "C", "C", "C", "C", "Zr", "Zr", "Zr", "Zr", "Zr", "C", "C", "C", "C", "C", "Zr", "Zr", "Zr", "Zr", "Zr", "C", "C", "C", "C", "C", "Pb", "Pb", "Pb", "Pb", "Pb", "Pb", "Pb", "Pb", "Pb", "Pb", "Pb", "Pb", "Pb", "Pb", "Pb", "Pb", "Pb", "Pb", "Pb", "Pb", "Pb", "Pb", "Pb", "Pb"], "positions_angstrom": [[-4.986, -2.35, 5.546], [-4.986, 2.353, 5.546], [-1.66, -2.35, 5.546], [-4.986, -7.053, 5.546], [-8.311, -2.35, 5.546], [-4.989, -4.703, 5.5], [-4.989, -0.0, 5.5], [-1.664, -4.703, 5.5], [-1.664, -0.0, 5.5], [-8.315, -4.703, 5.5], [-6.65, -4.702, 7.051], [-6.65, 0.001, 7.051], [-3.324, -4.702, 7.051], [-3.324, 0.001, 7.051], [-9.976, -4.702, 7.051], [-6.65, -2.35, 7.003], [-6.65, 2.353, 7.003], [-3.324, -2.35, 7.003], [-6.65, -7.053, 7.003], [-3.324, -7.053, 7.003], [-4.988, -2.352, 8.739], [-4.988, 2.352, 8.739], [-1.663, -2.352, 8.739], [-4.988, -7.054, 8.739], [-8.314, -2.352, 8.739], [-4.988, -4.703, 8.739], [-4.988, -0.0, 8.739], [-1.663, -4.703, 8.739], [-1.663, 0.0, 8.739], [-8.314, -4.703, 8.739], [-6.647, -4.706, 10.41], [-6.655, 0.003, 10.407], [-3.332, -4.7, 10.419], [-3.326, 0.002, 10.456], [-9.97, -4.708, 10.403], [-6.66, -2.355, 10.459], [-6.64, 2.349, 10.462], [-3.32, -2.358, 10.465], [-6.652, -7.051, 10.477], [-3.324, -7.054, 10.468], [-4.98, -2.323, 11.97], [-4.987, 2.341, 11.995], [-1.654, -2.344, 11.977], [-4.997, -7.083, 11.985], [-8.315, -2.342, 11.964], [-4.985, -4.698, 12.023], [-4.972, -0.008, 11.992], [-1.648, -4.709, 12.03], [-1.672, 0.008, 11.983], [-8.324, -4.7, 12.025], [-6.497, 0.035, 13.799], [-9.842, 3.04, 14.56], [-9.957, -0.165, 13.815], [-6.673, -4.455, 13.771], [-13.281, -2.818, 14.826], [-6.796, 4.684, 13.779], [-5.76, 2.874, 16.818], [-11.01, 4.37, 17.111], [-8.886, 1.195, 17.029], [-7.559, -1.878, 16.678], [-12.482, -0.315, 17.041], [-10.719, -3.323, 16.915], [-6.636, 0.506, 19.401], [-11.625, 2.074, 19.401], [-9.962, -1.062, 19.401], [-8.299, -4.197, 19.401], [-13.287, -2.629, 19.401], [-8.299, 3.641, 19.401], [-5.805, 2.858, 21.878], [-10.793, 4.425, 21.878], [-9.13, 1.29, 21.878], [-7.468, -1.845, 21.878], [-12.456, -0.278, 21.878], [-10.793, -3.413, 21.878]]}, "structure_relaxed_by_DFT": {"cell_angstrom": [[-6.651, 4.703, 0.0], [-3.326, -9.406, 0.0], [0.0, 0.0, 27.378]], "elements": ["Zr", "Zr", "Zr", "Zr", "Zr", "C", "C", "C", "C", "C", "Zr", "Zr", "Zr", "Zr", "Zr", "C", "C", "C", "C", "C", "Zr", "Zr", "Zr", "Zr", "Zr", "C", "C", "C", "C", "C", "Zr", "Zr", "Zr", "Zr", "Zr", "C", "C", "C", "C", "C", "Zr", "Zr", "Zr", "Zr", "Zr", "C", "C", "C", "C", "C", "Pb", "Pb", "Pb", "Pb", "Pb", "Pb", "Pb", "Pb", "Pb", "Pb", "Pb", "Pb", "Pb", "Pb", "Pb", "Pb", "Pb", "Pb", "Pb", "Pb", "Pb", "Pb", "Pb", "Pb"], "positions_angstrom": [[-4.986, -2.35, 5.546], [-4.986, 2.353, 5.546], [-1.66, -2.35, 5.546], [-4.986, -7.053, 5.546], [-8.311, -2.35, 5.546], [-4.989, -4.703, 5.5], [-4.989, -0.0, 5.5], [-1.664, -4.703, 5.5], [-1.664, -0.0, 5.5], [-8.315, -4.703, 5.5], [-6.65, -4.702, 7.051], [-6.65, 0.001, 7.051], [-3.324, -4.702, 7.051], [-3.324, 0.001, 7.051], [-9.976, -4.702, 7.051], [-6.65, -2.35, 7.003], [-6.65, 2.353, 7.003], [-3.324, -2.35, 7.003], [-6.65, -7.053, 7.003], [-3.324, -7.053, 7.003], [-4.988, -2.352, 8.739], [-4.988, 2.352, 8.739], [-1.663, -2.352, 8.739], [-4.988, -7.054, 8.739], [-8.314, -2.352, 8.739], [-4.988, -4.703, 8.739], [-4.988, 0.0, 8.739], [-1.663, -4.703, 8.739], [-1.663, 0.0, 8.739], [-8.314, -4.703, 8.739], [-6.647, -4.706, 10.381], [-6.648, 0.001, 10.382], [-3.328, -4.7, 10.387], [-3.322, 0.001, 10.428], [-9.973, -4.705, 10.385], [-6.661, -2.352, 10.44], [-6.638, 2.352, 10.437], [-3.322, -2.353, 10.459], [-6.651, -7.052, 10.468], [-3.316, -7.048, 10.448], [-4.98, -2.329, 11.955], [-4.99, 2.344, 11.973], [-1.641, -2.359, 11.956], [-4.994, -7.076, 11.97], [-8.312, -2.339, 11.942], [-4.984, -4.7, 12.029], [-4.985, -0.006, 11.972], [-1.653, -4.701, 12.026], [-1.663, 0.018, 11.97], [-8.32, -4.702, 12.016], [-6.484, 0.074, 13.794], [-9.82, 3.07, 14.504], [-9.946, -0.174, 13.796], [-6.686, -4.428, 13.734], [-13.246, -2.806, 14.806], [-6.79, 4.663, 13.764], [-5.599, 2.796, 16.829], [-11.044, 4.316, 17.025], [-9.077, 1.301, 17.046], [-7.591, -1.796, 16.723], [-12.552, -0.346, 16.949], [-10.823, -3.306, 16.901], [-6.672, 0.499, 19.323], [-11.66, 2.067, 19.323], [-9.997, -1.069, 19.323], [-8.334, -4.204, 19.323], [-13.323, -2.636, 19.323], [-8.334, 3.634, 19.323], [-5.84, 2.851, 21.8], [-10.829, 4.418, 21.8], [-9.166, 1.283, 21.8], [-7.503, -1.852, 21.8], [-12.491, -0.285, 21.8], [-10.829, -3.42, 21.8]]}, "notes_on_the_results": {"warnings": ["The first layer's atoms have moved sideways against one another by 1.0 Å in rms, so that layer has turned or rearranged under the rest of the film, and the results are for that structure.", "The film wasn't laid on the reconstruction whose surface energy is given, but on a costlier one. On the lower one its height, its structure and any barrier could differ a good deal."], "why_null": "Values of work_of_adhesion_J_per_m2, work_to_part_J_per_m2, work_to_part_before_sides_relax_J_per_m2, work_to_part_by_PET_MAD_J_per_m2, given_back_as_sides_relax_J_per_m2 and contact_angle_degrees that aren't known to be sound are left out."}, "run_times": ["search of a film's placings with PET-MAD (74 atoms): 66 s on 16 vCPUs (AMD EPYC).", "r²SCAN+rVV10 relaxation of a slab, 6 runs (24 to 74 atoms): 20 to 635 s each on 16 vCPUs (AMD EPYC, Intel Xeon)."]}